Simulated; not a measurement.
{"formula": "HgCd2Te3", "space_group": "Cc", "property": "relaxed structure and formation energy", "method": {"name": "r²SCAN+rVV10", "program": "dft", "known_error": "On compounds with a large volume per atom in our tests, it missed measured formation enthalpies by 0.06 eV per atom and volumes by 1.7% on average. Its competing phases and elements may have used any of our builds. Put on one zero, their energies agreed within 0.13 meV per atom in nine of ten, but about one magnetic run in fifty ended in another state."}, "notes": ["A learned potential took the relaxation's first steps, and DFT finished it. No distortion of lower symmetry was looked for, except any that an order of spins or orbitals brings, so the crystal may be unstable against one.", "The values with spin–orbit coupling rest on a further run, with no atom moved. All the others leave it out.", "The hull is built from a list of measured and predicted phases of these elements, in the same method. Most of those were relaxed by a learned potential and then loosely by DFT, which in a few left the potential's cell as it was.", "A label such as Cd1 counts that element's sites, in the structure's order.", "The formation energy is relative to solid Hg, hcp Cd and trigonal Te.", "Our list of phases has no other structure of this formula, so none was compared.", "Its two gaps alone don't show whether spin–orbit coupling has inverted the bands.", "Without spin–orbit coupling, a narrow gap in r²SCAN+rVV10 of a compound of Sb, Te, Hg or Tl can be too wide as well as too narrow.", "With spin–orbit coupling a gap in r²SCAN+rVV10 is usually too narrow, unless the bands are inverted, so it needn't be nearer the real one than the gap without."], "caution": "Some of these results are doubtful; see the notes after them.", "values": {"formation_energy_eV_per_atom": -0.394, "energy_above_hull_meV_per_atom": 4, "cohesive_energy_eV_per_atom": 2.21, "band_gap_eV": 0.61, "gap_is_direct": true, "least_direct_gap_eV": 0.61, "density_g_per_cm3": 6.46, "volume_Å3_per_atom": 34.64, "magnetic_order": "none", "formation_energy_with_spin_orbit_eV_per_atom": -0.395, "band_gap_with_spin_orbit_eV": 0.35, "least_direct_gap_with_spin_orbit_eV": 0.35, "dimensions_of_bonding": 3, "is_polar": true, "nearest_neighbours_Å": {"Cd–Te": 2.82, "Hg–Te": 2.83}, "neighbours": {"Hg": "4 Te at 2.83 Å [HgTe₄ tetrahedron]", "Cd1": "4 Te at 2.82 Å [CdTe₄ tetrahedron]", "Cd2": "4 Te at 2.82 Å [CdTe₄ tetrahedron]", "Te1": "3 Cd at 2.82 Å and 1 Hg at 2.83 Å", "Te2": "2 Cd at 2.82 Å and 2 Hg at 2.83 Å", "Te3": "3 Cd at 2.82 Å and 1 Hg at 2.83 Å"}, "lowest_mixture_of_other_formulas": [{"formula": "CdTe", "space_group": "F-43m", "share_of_atoms": 0.667, "formation_energy_eV_per_atom": -0.517, "structure_is_from": "the Materials Project"}, {"formula": "HgTe", "space_group": "F-43m", "share_of_atoms": 0.333, "formation_energy_eV_per_atom": -0.161, "structure_is_from": "the Materials Project"}], "energy_above_that_mixture_meV_per_atom": 4}, "structure": {"cell": {"a": 7.985, "b": 13.828, "c": 7.989, "beta": 109.52}, "sites": [["Hg", "4a", 0, 0.0832, 0], ["Cd", "4a", -0.0007, 0.4168, 0.0005], ["Cd", "4a", 0.0005, 0.25, 0.5005], ["Te", "4a", 0.3751, 0.2497, 0.6261], ["Te", "4a", 0.3744, 0.4164, 0.1247], ["Te", "4a", 0.3759, 0.0835, 0.126]], "relaxed_in": "r²SCAN+rVV10", "before_relaxation": {"source": "a calculated one from the Alexandria database", "space_group": "Cc", "cell": {"a": 8.111, "b": 14.048, "c": 8.115, "beta": 109.49}, "sites": [["Hg", "4a", 0, 0.084, 0], ["Cd", "4a", 0.0001, 0.4173, 0.0002], ["Cd", "4a", 0.0012, 0.2499, 0.5007], ["Te", "4a", 0.3755, 0.2488, 0.6263], ["Te", "4a", 0.3748, 0.4165, 0.1242], ["Te", "4a", 0.3765, 0.0837, 0.1259]]}}, "notes_on_the_results": {"notes": ["With a gap as narrow as this crystal's, r²SCAN+rVV10 can put the wrong valley lowest, as it does in Ge.", "Through its 4 Te, Hg shares corners with 2 Hg (Hg–Te–Hg 109°) and 10 Cd. Through its 4 Te, each Cd shares corners with 5 Hg and 7 Cd (Cd–Te–Cd 109 to 110°).", "The relaxed crystal is itself among the listed phases, one from Alexandria.", "No moments survive from a start with parallel spins.", "The band gap is direct, at Γ."]}, "run_times": {"relaxation_and_ground_state": ["The learned potential PET-MAD, first guess at the structure, which DFT may not use (12 atoms): 13 s on 4 vCPUs (Intel Xeon).", "r²SCAN+rVV10 single point, 4 runs (12 atoms): from 14 s (32 k-points) to 70 s (128 k-points) on 4 vCPUs, summing to 2.8 min.", "r²SCAN+rVV10 relaxation (12 atoms, 60 k-points, 5 steps): 5 s on one H100 GPU.", "r²SCAN+rVV10 single point with band energies, 2 runs (12 atoms, 63 k-points): 36 s (bands at 5 k-points) and 1.8 min (bands at 84 k-points) on 4 vCPUs (Intel Xeon 6975P-C).", "r²SCAN+rVV10+SOC single point with band energies (12 atoms, 32 k-points, bands at 9 k-points): 3.0 min on 4 vCPUs (Intel Xeon Platinum 8259CL).", "r²SCAN+rVV10+SOC single point with band energies (12 atoms, 32 k-points, with a search for the band edges over many further k-points): 4 s on one H100 GPU.", "Together these used 34 vCPU-minutes and 9 s of an H100."]}}